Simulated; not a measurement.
{"reaction": "Ru(iPr-amd)2 → Ru(iPr-amd) + iPr-amd", "what": "Loss of iPr-amd from bis(N,N'-diisopropylacetamidinato)ruthenium as a radical, in the gas", "ligands": {"iPr-amd": "N,N'-diisopropylacetamidinato"}, "about": "Each species is calculated as one uncharged molecule in vacuum, in its lowest form found, whatever its form in a real solid, liquid or vapour. Molecules are chosen to fill series, and some have never been made.", "series": ["Loss of iPr-amd from M(iPr-amd)2 as a radical, in the gas", "Loss of X from RuX2 as a radical, in the gas"], "method": {"program": "The DFT code, in Gaussian basis sets, with all electrons and scalar relativity (X2C).", "structures": "Shapes, conformers and spins were searched with the learned potential OrbMol-v2. The lowest few of each spin were then relaxed in PBE0-D3(BJ), which also gave the harmonic vibrations. That used x2c-TZVPPall on C and H, and the energies' basis on other atoms.", "energies": "Single points on those structures, each with a search for lower electronic states, in x2c-TZVPPall (quadruple zeta from K on) with added diffuse functions, and with no counterpoise correction. Open shells are unrestricted, and so is a singlet where that lowers it. Each species has the spin that is lowest in ωB97M-V, which is the main method. ωB97M(2) is a double hybrid. Its second-order term can fail badly for a partly filled d shell, above all in the first row.", "thermal_terms": "An ideal gas at 1 bar, of rigid rotors with PBE0-D3(BJ)'s unscaled harmonic vibrations. The entropy of modes under about 100 cm⁻¹ is damped by Grimme's formula. Only one conformer counts, so entropies and free energies of floppy molecules are rough. All the methods share these terms, and the spin–orbit shift.", "charges_and_bond_orders": "Intrinsic charges and spin populations come from the DFT code's own form of intrinsic atomic orbitals, and bond orders are Wiberg–Mayer indices in similar orbitals.", "spin_orbit_coupling": "Its shift is that of self-consistent two-component PBE0, in a triple-zeta basis with spin–orbit core potentials on heavy atoms. A light degenerate radical has its first-order lowering instead, and a free F, Cl or Br atom has its hydride's shift plus that lowering (an atom's from the DFT code's built-in PBE atom)."}, "check_against_measurements": "This reaction counts as unchecked, as the check had too few cases like it. On 30 measured transition metals' bond enthalpies (nearly all to F, Cl or methyl, and none of them to Zr or Hf), ωB97M-V is off by a mean of 18 kJ/mol (4.8%), and passes the marks that were set beforehand.", "check_of_the_search": "Of 139 random reactions that were searched again, with 2.5 times the effort and other random starts, 0 of 263 species and 2 of 32 saddles came out over 4 kJ/mol lower. The largest fall in a barrier was 41 kJ/mol (13%). The reaction enthalpies moved by a mean of 0.1 kJ/mol (0.04%). That leaves out 1 whose repeat hadn't ended.", "doubts": ["Some of these results are doubtful; see the notes after them."], "products_less_reactants": {"enthalpy_at_298_K_kJ_per_mol": {"ωB97M-V": 426.0, "PBE0-D3(BJ)": 423.4, "r²SCAN-D4": 420.7, "ωB97M(2)": 453.8}, "agreement": "The 4 values agree on its sign. They span 33 kJ/mol, or 8% of ωB97M-V's.", "its_parts_kJ_per_mol": {"ωB97M-V electronic energy": 440.6, "spin–orbit shift": -0.3, "PBE0-D3(BJ) zero-point energy": -16.1, "heating to 298 K": 1.7}, "PBE0-D3(BJ)_entropy_at_298_K_J_per_mol_K": 240, "ωB97M-V_Gibbs_energy_at_1_bar_kJ_per_mol": {"298 K": 354, "500 K": 306, "700 K": 258}, "D3(BJ)_dispersion's_part_of_PBE0's_value_kJ_per_mol": 39.6}, "the_broken_bond_in_PBE0-D3(BJ)": {"ligand": "iPr-amd", "binds": "by 2 of its 2 possible donor atoms", "distances_Å": {"Ru–N": [2.071, 2.082]}, "sum_of_those_bonds'_orders": 0.98, "ligand's_intrinsic_charge_e": -0.34, "ligand's_Bader_charge_e": -0.49, "electronic_energy_to_part_the_unrelaxed_fragments_kJ_per_mol": 477, "their_relaxation_afterwards_kJ_per_mol": {"the rest": -8, "the ligand": -31}}, "ceilings_on_the_rate": {"method": "A rough ceiling, as no path was searched: the equilibrium constant, times the rate at which the two products would rejoin if every collision of hard spheres 5 Å across did so, and at most kT/h. A barrier to rejoining, a change of spin or the need to line up makes the real rate lower, perhaps by powers of ten. It's the forward rate alone, in the high-pressure limit, so a small molecule at a reactor's pressure can be far slower, and a surface far faster. The rates aren't checked against measurements, and an error of 10 kJ/mol changes one 8-fold at 300 °C. The methods share their entropies, whose error can be tenfold too, and isn't in the spread.", "200 °C": {"log10_of_the_rate_per_s": {"ωB97M-V": -24.9, "PBE0-D3(BJ)": -24.6, "r²SCAN-D4": -24.3, "ωB97M(2)": -27.9}, "spread_across_methods_in_powers_of_ten": 3.7, "in_ωB97M-V": {"set_by": "the products' parting", "ΔH_kJ_per_mol": 424, "log10_of_the_prefactor_of_exp(−ΔH/RT)_per_s": 22.0}}, "300 °C": {"log10_of_the_rate_per_s": {"ωB97M-V": -16.7, "PBE0-D3(BJ)": -16.5, "r²SCAN-D4": -16.2, "ωB97M(2)": -19.2}, "spread_across_methods_in_powers_of_ten": 3.0, "in_ωB97M-V": {"set_by": "the products' parting", "ΔH_kJ_per_mol": 423, "log10_of_the_prefactor_of_exp(−ΔH/RT)_per_s": 21.9}}, "400 °C": {"log10_of_the_rate_per_s": {"ωB97M-V": -11.0, "PBE0-D3(BJ)": -10.8, "r²SCAN-D4": -10.6, "ωB97M(2)": -13.1}, "spread_across_methods_in_powers_of_ten": 2.6, "in_ωB97M-V": {"set_by": "the products' parting", "ΔH_kJ_per_mol": 422, "log10_of_the_prefactor_of_exp(−ΔH/RT)_per_s": 21.8}}}, "species": [{"species": "Ru(iPr-amd)2", "name": "bis(N,N'-diisopropylacetamidinato)ruthenium", "formula": "C16H34N4Ru", "spin": "triplet", "⟨S²⟩_in_ωB97M-V": 2.007, "spins_tried": ["singlet", "triplet", "quintet"], "electronic_energies_of_other_low_spins_over_this_one_kJ_per_mol": {"broken-symmetry singlet (a mixture of spins, with ⟨S²⟩ = 0.92 in ωB97M-V)": {"ωB97M-V": 38.6, "PBE0-D3(BJ)": 34.0, "r²SCAN-D4": 30.6, "ωB97M(2)": 34.6}}, "starts_relaxed": {"by the learned potential": 126, "by DFT, until clearly higher": 7}, "in_PBE0-D3(BJ)": {"bonds_to_the_centre": [{"ligand": "iPr-amd", "count": 2, "binds": "by 2 of its 2 possible donor atoms", "distances_Å": {"Ru–N": [2.071, 2.082]}, "sum_of_those_bonds'_orders": 0.98, "ligand's_intrinsic_charge_e": -0.34}], "angles_degrees": {"N–Ru–N": [63, 116, 117, 177]}, "centre's_charge_e": {"intrinsic": 0.68, "Bader": 0.98}, "centre's_intrinsic_spin_population": 1.85, "dipole_moment_D": 0.11, "highest_filled_level_eV": -4.79, "orbital_gap_eV": 3.63, "zero_point_energy_kJ_per_mol": 1286.3, "entropy_at_298_K_J_per_mol_K": 741, "strongest_harmonic_infrared_bands_[cm⁻¹,km/mol]": [[1250, 189], [1462, 146], [1537, 218], [1569, 677], [3059, 118]], "atoms_Å": "Ru 0.000 0.000 0.000; C -0.239 2.466 2.952; C -0.733 2.872 1.576; C -2.254 2.919 1.502; N -0.179 1.995 0.569; C 0.112 2.407 -0.654; C -0.114 3.792 -1.183; N 0.612 1.416 -1.383; C 0.869 1.575 -2.797; C -0.305 1.068 -3.625; C 2.176 0.905 -3.182; H -0.588 1.469 3.212; H -0.600 3.162 3.712; H 0.852 2.456 2.976; H -0.355 3.886 1.401; H -2.671 3.537 2.300; H -2.583 3.328 0.544; H -2.669 1.914 1.586; H -0.749 3.758 -2.069; H -0.589 4.436 -0.450; H 0.835 4.245 -1.478; H 0.990 2.643 -3.012; H -0.096 1.139 -4.695; H -0.521 0.028 -3.378; H -1.206 1.646 -3.412; H 2.130 -0.169 -3.008; H 2.397 1.068 -4.239; H 2.999 1.304 -2.587; C 2.559 -2.499 -1.260; C 1.076 -2.809 -1.419; C 0.610 -2.672 -2.858; N 0.276 -1.980 -0.544; C -0.111 -2.408 0.652; C 0.129 -3.802 1.151; N -0.699 -1.438 1.334; C -1.223 -1.629 2.668; C -0.158 -1.387 3.729; C -2.450 -0.760 2.877; H 3.164 -3.086 -1.955; H 2.745 -1.440 -1.442; H 2.893 -2.717 -0.244; H 0.924 -3.858 -1.139; H -0.449 -2.922 -2.941; H 0.742 -1.653 -3.215; H 1.178 -3.338 -3.512; H 1.192 -4.040 1.107; H -0.205 -3.930 2.177; H -0.396 -4.525 0.524; H -1.564 -2.667 2.762; H -0.573 -1.476 4.736; H 0.270 -0.390 3.616; H 0.659 -2.105 3.630; H -2.192 0.295 2.814; H -3.198 -0.968 2.111; H -2.891 -0.946 3.858"}}, {"species": "Ru(iPr-amd)", "name": "(N,N'-diisopropylacetamidinato)ruthenium", "formula": "C8H17N2Ru", "spin": "quartet", "⟨S²⟩_in_ωB97M-V": 3.765, "spins_tried": ["doublet", "quartet", "sextet"], "electronic_energies_of_other_low_spins_over_this_one_kJ_per_mol": {"doublet": {"ωB97M-V": 4.2, "PBE0-D3(BJ)": 3.6, "r²SCAN-D4": -0.4, "ωB97M(2)": -9.6}}, "starts_relaxed": {"by the learned potential": 82, "by DFT, until clearly higher": 5}, "in_PBE0-D3(BJ)": {"bonds_to_the_centre": [{"ligand": "iPr-amd", "count": 1, "binds": "by 2 of its 2 possible donor atoms", "distances_Å": {"Ru–N": [2.121, 2.14]}, "sum_of_those_bonds'_orders": 1.01, "ligand's_intrinsic_charge_e": -0.43}], "angles_degrees": {"N–Ru–N": [63]}, "centre's_charge_e": {"intrinsic": 0.42, "Bader": 0.51}, "centre's_intrinsic_spin_population": 2.75, "dipole_moment_D": 0.6, "highest_filled_level_eV": -4.67, "orbital_gap_eV": 2.94, "zero_point_energy_kJ_per_mol": 637.5, "entropy_at_298_K_J_per_mol_K": 514, "strongest_harmonic_infrared_bands_[cm⁻¹,km/mol]": [[1458, 121], [1530, 124], [1550, 478], [3040, 101], [3120, 141]], "atoms_Å": "Ru 0.000 0.000 0.000; C -2.884 -1.643 -1.681; C -3.020 -0.135 -1.566; C -2.924 0.526 -2.935; N -2.000 0.357 -0.673; C -2.068 1.497 -0.002; C -3.261 2.404 0.009; N -0.956 1.773 0.666; C -0.802 2.904 1.547; C 0.626 3.413 1.460; C -1.158 2.527 2.981; H -1.903 -1.896 -2.091; H -3.651 -2.057 -2.338; H -2.970 -2.112 -0.700; H -4.017 0.072 -1.150; H -3.680 0.135 -3.619; H -3.055 1.607 -2.861; H -1.937 0.339 -3.364; H -3.017 3.344 -0.491; H -4.113 1.960 -0.498; H -3.549 2.645 1.033; H -1.468 3.718 1.229; H 0.780 4.269 2.120; H 1.319 2.621 1.754; H 0.868 3.709 0.438; H -0.509 1.716 3.318; H -1.034 3.376 3.657; H -2.190 2.178 3.052"}}, {"species": "iPr-amd", "name": "the neutral radical of the N,N'-diisopropylacetamidinato ligand", "formula": "C8H17N2", "smiles": "CC([N]C(C)C)=NC(C)C", "spin": "doublet", "⟨S²⟩_in_ωB97M-V": 0.785}], "notes_on_the_results": {"doubts": ["The methods disagree on the spin of Ru(iPr-amd): the doublet is lower in ωB97M(2). Every value is for the quartet."]}, "run_times": ["search over shapes, conformers and spins, with the learned potential OrbMol-v2, 3 runs (27 to 55 atoms): 97 to 3,113 s each on 4 vCPUs (AMD EPYC).", "PBE0-D3(BJ) relaxations and vibrations, in the DFT code (55 atoms): 5,878 s on 32 vCPUs (AMD EPYC).", "single points in four functionals, with PBE0's charges and bond orders, in the DFT code, 2 runs (55 atoms): 777 to 1,194 s each on 32 vCPUs (AMD EPYC).", "PBE0-D3(BJ) relaxations and vibrations, in the DFT code (28 atoms): 2,396 s on 16 vCPUs (AMD EPYC).", "single points in four functionals, with PBE0's charges and bond orders, in the DFT code, 2 runs (28 atoms): 735 to 960 s each on 16 vCPUs (AMD EPYC).", "PBE0-D3(BJ) relaxations and vibrations, in the DFT code (27 atoms): 157 s on 8 vCPUs (AMD EPYC).", "single points in four functionals, with PBE0's charges and bond orders, in the DFT code (27 atoms): 99 s on 8 vCPUs (AMD EPYC).", "PBE0 single points without and with spin–orbit coupling, in the DFT code (55 atoms): 702 s on 16 vCPUs (AMD EPYC).", "PBE0 single points without and with spin–orbit coupling, in the DFT code, 2 runs (27 to 28 atoms): 185 to 409 s each on 8 vCPUs (AMD EPYC).", "PBE0-D3(BJ) single points of the two unrelaxed fragments, in the DFT code (28 atoms): 56 s on 16 vCPUs (AMD EPYC)."]}